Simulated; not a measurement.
{"material": "V₃Sb on O-terminated diamond(111)", "family": "contacts to diamond", "design": {"semiconductor": "diamond", "face": "(111)", "contact": "V3Sb", "termination": "O"}, "name": "V₃Sb on O-terminated diamond(111)", "semiconductor": "diamond", "semiconductor_face": "(111)", "contact": "V3Sb", "contact_structure": "relaxed from COD 1538993", "contact_space_group": "Pm-3n", "spin": "none, so any magnetic order is left out", "terminating_element": "O", "segregated_element": null, "method": "Periodic cells of alternating semiconductor and contact, each with two interfaces and its own orientation of the contact, which takes the strain. The learned potential PET-MAD chose each cell's endings and arrangement. Our DFT code then relaxed all but the semiconductor's middle in r²SCAN (PAW, 480 eV). A barrier joins r²SCAN's Fermi level to the bulk's HSE06 band edges through the electrostatic potential in that middle, with spin–orbit coupling in the valence edge. It and the interface energy are means of the cell's two interfaces. The interface energy is against the bulk semiconductor and the strained contact, whose strain energy is the learned potential's, at the chemical potentials given, which are in the middle of any range that is left free, and against the pure element for any added atoms. That with no reservoir has each cell at the potentials that favour it least, of those that the two crystals allow. A relaxation has settled once its forces are under 0.12 eV/Å and the next step promises under 0.03 eV, or once they are under 0.35 eV/Å and two steps have gained under 0.03 eV.", "check_against_measurements": {"summary": "This method failed its comparison with measurements on such contacts. Against published hole barriers of 38 contacts on bare or terminated diamond, it was 0.62 eV off (root mean square), and 0.31 eV too high on average. The difference between two contacts or terminations was 0.66 eV off, which ties with the 0.67 eV of predicting none. Compounds and interface energies are unchecked. That comparison came before terminated faces were made to keep their order, and a rerun of most of those cases was no better. The calculated gap is 5.30 eV, against a measured 5.47 (as quoted by Baumann and Nemanich, Journal of Applied Physics 83, 2072, 1998). So these values are this method's, and aren't known to be a real contact's.", "properties": {}}, "notes": ["the interface energy includes the added atoms' binding, against their own gas or crystal, so it can be negative", "every interface is clean and at 0 K; the search lets the outer 3 to 4 Å of each crystal mix, which for a reactive metal can take up most or all of the contact, as that may be only 11 Å thick", "the search is short and can miss the lowest arrangement, and the barriers have no image lowering or band bending", "the k-mesh is shifted to leave out the zone's centre, so states at a band's very edge aren't sampled; a negative barrier means that the Fermi level lies in the band, and its size is rough", "VASP supplied the band edges' small steps from the k-mesh to the true extrema, and the spin–orbit shift", "each face has one terminating atom for each of its outer atoms, and the search favoured arrangements that keep that layer on it under the contact"], "electron_barrier_eV": 3.34, "hole_barrier_eV": 1.96, "hse06_band_gap_eV": 5.3, "interface_energy_J_per_m2": -4.44, "interface_energy_with_no_reservoir_J_per_m2": -4.32, "values_are": "means over the cells", "cells_without_a_result": 0, "barrier_standard_error_eV": 0.37, "barrier_standard_error_is": "from the 0.52 eV by which such a contact's cells usually scatter", "chemical_potentials_against_the_elements_eV": {"C": 0.0, "V": -0.19, "Sb": -0.56}, "cells": [{"contact_face": "(111)", "contact_strains_percent": [-4.0, -4.0], "area_angstrom2": 38.4, "formula": "C140O14Sb9V30", "electron_barrier_eV": 3.29, "hole_barrier_eV": 2.0, "interface_energy_J_per_m2": -4.49, "rough_electron_barriers_at_the_semiconductors_upper_and_lower_faces_from_the_field_in_its_middle_eV": [3.35, 3.23], "k_mesh": [6, 6, 1], "largest_force_eV_per_angstrom": 0.349, "relaxation_settled": true, "thickest_mixed_layer_angstrom": 0.0, "contact_atoms": 39, "contact_atoms_over_3.6_angstrom_from_the_semiconductors": 30, "structure_from_the_learned_potential": {"lattice_angstrom": [[-1.259, 6.541, 0.0], [-5.035, -4.361, 0.0], [-1.151, -2.65, 37.927]], "species": ["V", "V", "V", "Sb", "V", "Sb", "V", "V", "V", "V", "V", "O", "O", "O", "O", "O", "O", "O", "C", "C", "C", "C", "C", "C", "C", "C", "C", "C", "C", "C", "C", "C", "C", "C", "C", "C", "C", "C", "C", "C", "C", "C", "C", "C", "C", "C", "C", "C", "C", "C", "C", "C", "C", "C", "C", "C", "C", "C", "C", "C", "C", "C", "C", "C", "C", "C", "C", "C", "C", "C", "C", "C", "C", "C", "C", "C", "C", "C", "C", "C", "C", "C", "C", "C", "C", "C", "C", "C", "C", "C", "C", "C", "C", "C", "C", "C", "C", "C", "C", "C", "C", "C", "C", "C", "C", "C", "C", "C", "C", "C", "C", "C", "C", "C", "C", "C", "C", "C", "C", "C", "C", "C", "C", "C", "C", "C", "C", "C", "C", "C", "C", "C", "C", "C", "C", "C", "C", "C", "C", "C", "C", "C", "C", "C", "C", "C", "C", "C", "C", "C", "C", "C", "C", "C", "C", "C", "C", "C", "O", "O", "O", "O", "O", "O", "O", "V", "V", "V", "V", "Sb", "V", "V", "Sb", "V", "V", "V", "Sb", "V", "V", "V", "Sb", "V", "V", "V", "Sb", "V", "V", "V", "Sb", "V", "V", "V", "Sb"], "cartesian_positions_angstrom": [[-2.142, -0.011, -14.309], [-1.262, 2.625, -14.296], [-4.154, 2.231, -14.249], [-1.277, 5.115, -13.437], [-4.883, -3.133, -12.775], [-2.573, 1.509, -12.292], [-3.798, -0.752, -11.215], [-1.223, 3.518, -11.193], [-3.823, 3.634, -11.183], [-5.028, 1.54, -11.177], [-1.23, -0.53, -11.139], [-2.518, -1.426, -9.903], [-1.267, 5.082, -9.901], [-5.03, -1.467, -9.892], [-3.809, 0.712, -9.877], [-5.011, 2.92, -9.867], [-2.519, 2.943, -9.868], [-1.266, 0.739, -9.849], [-1.26, 0.722, -8.484], [-5.033, -1.453, -8.485], [-3.79, 0.726, -8.488], [-5.023, 2.908, -8.477], [-2.515, 2.92, -8.477], [-2.522, -1.448, -8.464], [-1.262, 5.085, -8.464], [-1.254, 3.63, -7.957], [-5.033, -2.912, -7.963], [-2.522, 1.454, -7.967], [-3.776, 3.639, -7.958], [-3.779, -0.721, -7.965], [-1.263, -0.723, -7.954], [-5.037, 1.456, -7.961], [-5.031, -2.901, -6.42], [-2.52, 1.453, -6.419], [-1.261, 3.639, -6.414], [-3.775, 3.642, -6.415], [-3.776, -0.732, -6.419], [-1.261, -0.736, -6.413], [-5.032, 1.459, -6.418], [-1.258, 2.183, -5.908], [-2.518, 4.36, -5.899], [-3.775, -2.181, -5.899], [-2.518, -0.002, -5.906], [-3.772, 2.187, -5.901], [-0.004, 0.002, -5.906], [-5.035, 0.001, -5.906], [-1.261, 2.183, -4.369], [-2.514, 4.361, -4.369], [-2.513, -0.003, -4.367], [-1.26, 6.543, -4.366], [-3.78, -2.18, -4.368], [-3.777, 2.182, -4.363], [-5.034, 0.005, -4.368], [-5.037, -1.447, -3.854], [-1.257, 5.089, -3.852], [-3.772, 0.725, -3.857], [-5.035, 2.909, -3.853], [-1.259, 0.729, -3.856], [-2.518, 2.91, -3.852], [-2.518, -1.458, -3.852], [-5.036, -1.454, -2.313], [-1.259, 5.088, -2.313], [-3.777, 0.727, -2.313], [-5.036, 2.907, -2.313], [-1.259, 0.727, -2.313], [-2.518, 2.907, -2.313], [-2.518, -1.454, -2.313], [-3.777, -0.727, -1.799], [-5.036, 1.454, -1.799], [-2.518, 1.454, -1.799], [-3.777, 3.634, -1.799], [-5.036, -2.907, -1.799], [-1.259, 3.634, -1.799], [-1.259, -0.727, -1.799], [-3.777, -0.727, -0.257], [-5.036, 1.454, -0.257], [-2.518, 1.454, -0.257], [-3.777, 3.634, -0.257], [-5.036, -2.907, -0.257], [-1.259, 3.634, -0.257], [-1.259, -0.727, -0.257], [-2.518, 0.0, 0.257], [-3.777, 2.18, 0.257], [-1.259, 2.18, 0.257], [-2.518, 4.361, 0.257], [-3.777, -2.18, 0.257], [-5.036, 0.0, 0.257], [-1.259, 6.541, 0.257], [-2.518, 0.0, 1.799], [-3.777, 2.18, 1.799], [-1.259, 2.18, 1.799], [-2.518, 4.361, 1.799], [-3.777, -2.18, 1.799], [-5.036, 0.0, 1.799], [-1.259, 6.541, 1.799], [-1.259, 0.727, 2.313], [-2.518, 2.907, 2.313], [-5.036, -1.454, 2.313], [-1.259, 5.088, 2.313], [-2.518, -1.454, 2.313], [-3.777, 0.727, 2.313], [-5.036, 2.907, 2.313], [-1.258, 0.725, 3.857], [-2.516, 2.908, 3.857], [-5.035, -1.457, 3.855], [-1.259, 5.084, 3.853], [-2.518, -1.457, 3.853], [-3.773, 0.725, 3.853], [-5.033, 2.9, 3.853], [-1.258, -0.731, 4.363], [-3.779, 3.633, 4.367], [-2.517, 1.453, 4.364], [-1.255, 3.633, 4.369], [-3.776, -0.729, 4.36], [-5.034, 1.447, 4.366], [-5.031, -2.911, 4.361], [-1.257, -0.734, 5.9], [-2.509, 1.451, 5.898], [-3.777, 3.628, 5.902], [-1.257, 3.625, 5.904], [-5.032, -2.919, 5.899], [-3.766, -0.731, 5.895], [-5.03, 1.442, 5.904], [-3.776, -2.183, 6.408], [-2.509, -0.001, 6.413], [-5.029, -0.014, 6.407], [-1.252, 2.172, 6.412], [-2.516, 4.352, 6.409], [0.004, -0.012, 6.414], [-3.77, 2.174, 6.406], [-5.037, -0.004, 7.946], [-3.775, -2.185, 7.95], [-2.515, -0.001, 7.953], [-2.518, 4.353, 7.95], [-1.261, 2.178, 7.954], [-6.287, 2.174, 7.955], [-3.787, 2.174, 7.947], [-3.776, 0.721, 8.46], [-1.26, 5.08, 8.463], [-1.248, 0.723, 8.464], [-2.516, -1.458, 8.462], [-5.037, -1.457, 8.462], [-5.037, 2.909, 8.474], [-2.53, 2.899, 8.463], [-3.781, 0.722, 9.993], [-1.261, 5.076, 10.001], [-2.524, -1.452, 10.004], [-5.047, -1.456, 10.007], [-1.262, 0.727, 10.009], [-5.042, 2.91, 10.022], [-2.529, 2.899, 10.011], [-3.786, -0.723, 10.505], [-5.032, 1.446, 10.52], [-2.526, 1.443, 10.517], [-1.254, -0.732, 10.511], [-1.278, 3.617, 10.531], [-5.039, -2.901, 10.532], [-3.783, 3.641, 10.533], [-5.029, 1.459, 11.886], [-1.227, -0.722, 11.888], [-3.79, -0.69, 11.914], [-2.52, 1.427, 11.922], [-5.019, -2.876, 11.937], [-1.303, 3.593, 11.941], [-3.786, 3.668, 11.957], [-3.859, 0.777, 13.11], [-2.51, 4.523, 13.13], [-1.276, 2.075, 13.21], [-3.749, -2.019, 13.211], [-6.059, 2.05, 14.344], [-2.499, 0.042, 14.94], [-5.311, -0.565, 14.979], [-2.703, 2.726, 15.434], [-0.326, 1.465, 16.304], [-2.383, 5.231, 16.336], [-4.674, 1.273, 16.459], [-3.657, -1.064, 17.091], [-1.233, 3.676, 17.77], [-3.948, 3.128, 17.87], [-2.141, 1.089, 17.748], [-6.236, 1.932, 18.534], [-4.01, 0.583, 19.271], [-4.911, -2.046, 19.29], [-2.158, -1.53, 19.308], [-2.416, 2.635, 20.022], [-4.984, 2.962, 20.74], [-1.437, 0.245, 20.767], [-5.898, 0.356, 20.761], [-3.705, -1.007, 21.487], [-2.741, 4.216, 22.281], [-3.634, 1.556, 22.182], [-0.907, 2.137, 22.217], [-6.177, 1.95, 22.996]]}, "structure_relaxed_in_r2scan": {"lattice_angstrom": [[-1.259, 6.541, 0.0], [-5.035, -4.361, 0.0], [-1.233, -2.631, 38.123]], "species": ["V", "V", "V", "Sb", "V", "Sb", "V", "V", "V", "V", "V", "O", "O", "O", "O", "O", "O", "O", "C", "C", "C", "C", "C", "C", "C", "C", "C", "C", "C", "C", "C", "C", "C", "C", "C", "C", "C", "C", "C", "C", "C", "C", "C", "C", "C", "C", "C", "C", "C", "C", "C", "C", "C", "C", "C", "C", "C", "C", "C", "C", "C", "C", "C", "C", "C", "C", "C", "C", "C", "C", "C", "C", "C", "C", "C", "C", "C", "C", "C", "C", "C", "C", "C", "C", "C", "C", "C", "C", "C", "C", "C", "C", "C", "C", "C", "C", "C", "C", "C", "C", "C", "C", "C", "C", "C", "C", "C", "C", "C", "C", "C", "C", "C", "C", "C", "C", "C", "C", "C", "C", "C", "C", "C", "C", "C", "C", "C", "C", "C", "C", "C", "C", "C", "C", "C", "C", "C", "C", "C", "C", "C", "C", "C", "C", "C", "C", "C", "C", "C", "C", "C", "C", "C", "C", "C", "C", "C", "C", "O", "O", "O", "O", "O", "O", "O", "V", "V", "V", "V", "Sb", "V", "V", "Sb", "V", "V", "V", "Sb", "V", "V", "V", "Sb", "V", "V", "V", "Sb", "V", "V", "V", "Sb", "V", "V", "V", "Sb"], "cartesian_positions_angstrom": [[-2.06, 0.02, -14.454], [-1.223, 2.606, -14.402], [-4.049, 2.227, -14.428], [-1.182, 5.107, -13.508], [-4.87, -3.177, -12.841], [-2.575, 1.48, -12.376], [-3.8, -0.738, -11.226], [-1.246, 3.533, -11.2], [-3.781, 3.648, -11.211], [-5.042, 1.496, -11.205], [-1.227, -0.532, -11.169], [-2.515, -1.436, -9.907], [-1.267, 5.086, -9.913], [-5.028, -1.462, -9.9], [-3.807, 0.709, -9.884], [-5.017, 2.916, -9.893], [-2.514, 2.924, -9.873], [-1.234, 0.731, -9.85], [-1.257, 0.723, -8.491], [-5.033, -1.462, -8.499], [-3.783, 0.724, -8.498], [-5.027, 2.905, -8.501], [-2.515, 2.912, -8.491], [-2.521, -1.45, -8.475], [-1.262, 5.086, -8.477], [-1.254, 3.63, -7.973], [-5.03, -2.914, -7.972], [-2.519, 1.451, -7.972], [-3.778, 3.633, -7.975], [-3.782, -0.726, -7.972], [-1.258, -0.727, -7.966], [-5.035, 1.453, -7.973], [-5.029, -2.907, -6.429], [-2.515, 1.456, -6.431], [-1.248, 3.631, -6.428], [-3.776, 3.635, -6.431], [-3.775, -0.725, -6.428], [-1.253, -0.727, -6.422], [-5.037, 1.453, -6.426], [-1.254, 2.177, -5.916], [-2.512, 4.356, -5.914], [-3.773, -2.176, -5.91], [-2.515, 0.001, -5.915], [-3.774, 2.18, -5.915], [0.006, 0.002, -5.912], [-5.031, 0.0, -5.912], [-1.251, 2.181, -4.375], [-2.511, 4.365, -4.371], [-2.514, -0.0, -4.371], [-1.254, 6.543, -4.371], [-3.775, -2.178, -4.368], [-3.777, 2.178, -4.37], [-5.031, 0.001, -4.371], [-5.033, -1.453, -3.853], [-1.253, 5.09, -3.854], [-3.771, 0.725, -3.854], [-5.032, 2.91, -3.854], [-1.254, 0.728, -3.857], [-2.512, 2.907, -3.862], [-2.513, -1.454, -3.856], [-5.036, -1.454, -2.313], [-1.259, 5.088, -2.313], [-3.777, 0.727, -2.313], [-5.036, 2.907, -2.313], [-1.259, 0.727, -2.313], [-2.518, 2.907, -2.313], [-2.518, -1.454, -2.313], [-3.777, -0.727, -1.799], [-5.036, 1.454, -1.799], [-2.518, 1.454, -1.799], [-3.777, 3.634, -1.799], [-5.036, -2.907, -1.799], [-1.259, 3.634, -1.799], [-1.259, -0.727, -1.799], [-3.777, -0.727, -0.257], [-5.036, 1.454, -0.257], [-2.518, 1.454, -0.257], [-3.777, 3.634, -0.257], [-5.036, -2.907, -0.257], [-1.259, 3.634, -0.257], [-1.259, -0.727, -0.257], [-2.518, 0.0, 0.257], [-3.777, 2.18, 0.257], [-1.259, 2.18, 0.257], [-2.518, 4.361, 0.257], [-3.777, -2.18, 0.257], [-5.036, 0.0, 0.257], [-1.259, 6.541, 0.257], [-2.518, 0.0, 1.799], [-3.777, 2.18, 1.799], [-1.259, 2.18, 1.799], [-2.518, 4.361, 1.799], [-3.777, -2.18, 1.799], [-5.036, 0.0, 1.799], [-1.259, 6.541, 1.799], [-1.259, 0.727, 2.313], [-2.518, 2.907, 2.313], [-5.036, -1.454, 2.313], [-1.259, 5.088, 2.313], [-2.518, -1.454, 2.313], [-3.777, 0.727, 2.313], [-5.036, 2.907, 2.313], [-1.264, 0.73, 3.857], [-2.522, 2.912, 3.857], [-5.044, -1.449, 3.856], [-1.263, 5.091, 3.856], [-2.522, -1.454, 3.855], [-3.78, 0.731, 3.856], [-5.039, 2.91, 3.856], [-1.265, -0.726, 4.371], [-3.782, 3.636, 4.375], [-2.522, 1.458, 4.374], [-1.264, 3.638, 4.375], [-3.78, -0.724, 4.366], [-5.039, 1.457, 4.372], [-5.04, -2.904, 4.371], [-1.258, -0.723, 5.913], [-2.513, 1.459, 5.916], [-3.782, 3.637, 5.917], [-1.265, 3.636, 5.916], [-5.04, -2.909, 5.914], [-3.776, -0.724, 5.91], [-5.039, 1.452, 5.915], [-3.784, -2.177, 6.43], [-2.514, 0.004, 6.427], [-5.038, -0.003, 6.43], [-1.256, 2.185, 6.431], [-2.521, 4.365, 6.427], [0.0, 0.0, 6.434], [-3.777, 2.18, 6.424], [-5.03, -0.005, 7.971], [-3.768, -2.178, 7.974], [-2.509, 0.002, 7.97], [-2.515, 4.354, 7.971], [-1.254, 2.179, 7.973], [-6.284, 2.178, 7.98], [-3.774, 2.182, 7.966], [-3.769, 0.728, 8.475], [-1.254, 5.077, 8.485], [-1.247, 0.726, 8.493], [-2.508, -1.452, 8.489], [-5.033, -1.456, 8.482], [-5.024, 2.913, 8.493], [-2.519, 2.902, 8.489], [-3.768, 0.73, 10.007], [-1.256, 5.078, 10.023], [-2.516, -1.449, 10.032], [-5.036, -1.449, 10.022], [-1.252, 0.73, 10.037], [-5.032, 2.916, 10.037], [-2.521, 2.903, 10.041], [-3.78, -0.712, 10.526], [-5.022, 1.452, 10.526], [-2.515, 1.441, 10.546], [-1.242, -0.733, 10.547], [-1.27, 3.621, 10.555], [-5.027, -2.894, 10.553], [-3.776, 3.649, 10.57], [-5.007, 1.469, 11.884], [-1.222, -0.721, 11.91], [-3.808, -0.666, 11.924], [-2.515, 1.417, 11.944], [-5.005, -2.88, 11.945], [-1.276, 3.595, 11.953], [-3.777, 3.681, 11.988], [-3.858, 0.81, 13.141], [-2.468, 4.496, 13.179], [-1.235, 2.084, 13.252], [-3.776, -1.978, 13.234], [-6.064, 2.05, 14.391], [-2.496, 0.022, 14.978], [-5.291, -0.576, 15.023], [-2.706, 2.743, 15.483], [-0.331, 1.498, 16.309], [-2.376, 5.249, 16.403], [-4.675, 1.275, 16.541], [-3.653, -1.067, 17.154], [-1.223, 3.682, 17.816], [-3.925, 3.132, 17.922], [-2.136, 1.082, 17.822], [-6.228, 1.942, 18.605], [-4.002, 0.602, 19.293], [-4.909, -2.048, 19.37], [-2.161, -1.51, 19.366], [-2.414, 2.643, 20.09], [-4.984, 2.976, 20.811], [-1.407, 0.254, 20.833], [-5.902, 0.373, 20.856], [-3.699, -0.969, 21.526], [-2.74, 4.233, 22.322], [-3.632, 1.6, 22.308], [-0.89, 2.146, 22.281], [-6.198, 1.969, 23.12]]}}, {"contact_face": "(111)", "contact_strains_percent": [-4.0, -4.0], "area_angstrom2": 38.4, "formula": "C140O14Sb9V30", "electron_barrier_eV": 3.38, "hole_barrier_eV": 1.91, "interface_energy_J_per_m2": -4.39, "k_mesh": [6, 6, 1], "largest_force_eV_per_angstrom": 0.266, "relaxation_settled": true, "thickest_mixed_layer_angstrom": 0.0, "contact_atoms": 39, "contact_atoms_over_3.6_angstrom_from_the_semiconductors": 31, "structure_from_the_learned_potential": {"lattice_angstrom": [[-1.259, 6.541, 0.0], [-5.035, -4.361, 0.0], [1.851, 3.227, 38.021]], "species": ["V", "V", "V", "Sb", "V", "V", "Sb", "V", "V", "V", "V", "O", "O", "O", "O", "O", "O", "O", "C", "C", "C", "C", "C", "C", "C", "C", "C", "C", "C", "C", "C", "C", "C", "C", "C", "C", "C", "C", "C", "C", "C", "C", "C", "C", "C", "C", "C", "C", "C", "C", "C", "C", "C", "C", "C", "C", "C", "C", "C", "C", "C", "C", "C", "C", "C", "C", "C", "C", "C", "C", "C", "C", "C", "C", "C", "C", "C", "C", "C", "C", "C", "C", "C", "C", "C", "C", "C", "C", "C", "C", "C", "C", "C", "C", "C", "C", "C", "C", "C", "C", "C", "C", "C", "C", "C", "C", "C", "C", "C", "C", "C", "C", "C", "C", "C", "C", "C", "C", "C", "C", "C", "C", "C", "C", "C", "C", "C", "C", "C", "C", "C", "C", "C", "C", "C", "C", "C", "C", "C", "C", "C", "C", "C", "C", "C", "C", "C", "C", "C", "C", "C", "C", "C", "C", "C", "C", "C", "C", "O", "O", "O", "O", "O", "O", "O", "V", "V", "V", "V", "Sb", "V", "V", "Sb", "V", "V", "V", "Sb", "V", "V", "V", "Sb", "V", "V", "V", "Sb", "V", "V", "V", "Sb", "V", "V", "V", "Sb"], "cartesian_positions_angstrom": [[-4.028, -1.202, -14.416], [-3.21, 1.438, -14.312], [-6.092, 1.088, -14.279], [-0.682, 1.412, -13.39], [-2.132, -0.787, -12.928], [-4.322, 3.022, -12.85], [-4.624, 0.291, -12.325], [-2.555, 4.229, -11.147], [-0.078, -0.012, -11.144], [-2.569, 1.413, -11.088], [-3.877, -2.045, -11.067], [-5.091, 2.921, -9.888], [-1.285, 5.085, -9.886], [-1.272, 0.731, -9.869], [-2.5, 2.865, -9.862], [-2.52, -1.509, -9.871], [-3.742, 0.746, -9.85], [-5.043, -1.419, -9.845], [-1.257, 5.089, -8.48], [-5.053, 2.913, -8.478], [-5.039, -1.442, -8.472], [-3.762, 0.736, -8.472], [-2.519, -1.47, -8.464], [-2.51, 2.898, -8.455], [-1.261, 0.727, -8.461], [-5.034, 1.458, -7.962], [-3.776, -0.727, -7.954], [-1.259, 3.638, -7.949], [-1.257, -0.734, -7.955], [-3.78, 3.624, -7.951], [-5.039, -2.901, -7.943], [-2.514, 1.452, -7.94], [-1.266, 3.638, -6.411], [-5.036, 1.452, -6.416], [-3.779, -0.728, -6.416], [-3.783, 3.624, -6.408], [-1.269, -0.729, -6.413], [-5.04, -2.918, -6.408], [-2.513, 1.454, -6.406], [-3.782, -2.183, -5.906], [-2.526, 4.36, -5.905], [-3.776, 2.174, -5.896], [-2.524, -0.001, -5.898], [-6.299, 2.169, -5.9], [-5.04, -0.001, -5.901], [-1.256, 2.182, -5.9], [-2.517, 4.363, -4.365], [-3.781, -2.186, -4.366], [-1.26, 2.182, -4.361], [-3.776, 2.182, -4.357], [-6.295, 2.179, -4.359], [-2.514, -0.003, -4.356], [-5.034, -0.0, -4.358], [-5.036, -1.456, -3.85], [-1.259, 5.087, -3.85], [-3.774, 0.727, -3.85], [-5.036, 2.905, -3.848], [-1.257, 0.728, -3.849], [-2.517, 2.911, -3.85], [-2.521, -1.46, -3.852], [-5.036, -1.454, -2.313], [-1.259, 5.088, -2.313], [-3.777, 0.727, -2.313], [-5.036, 2.907, -2.313], [-1.259, 0.727, -2.313], [-2.518, 2.907, -2.313], [-2.518, -1.454, -2.313], [-3.777, -0.727, -1.799], [-5.036, 1.454, -1.799], [-2.518, 1.454, -1.799], [-3.777, 3.634, -1.799], [-5.036, -2.907, -1.799], [-1.259, 3.634, -1.799], [-1.259, -0.727, -1.799], [-3.777, -0.727, -0.257], [-5.036, 1.454, -0.257], [-2.518, 1.454, -0.257], [-3.777, 3.634, -0.257], [-5.036, -2.907, -0.257], [-1.259, 3.634, -0.257], [-1.259, -0.727, -0.257], [-2.518, 0.0, 0.257], [-3.777, 2.18, 0.257], [-1.259, 2.18, 0.257], [-2.518, 4.361, 0.257], [-3.777, -2.18, 0.257], [-5.036, 0.0, 0.257], [-1.259, 6.541, 0.257], [-2.518, 0.0, 1.799], [-3.777, 2.18, 1.799], [-1.259, 2.18, 1.799], [-2.518, 4.361, 1.799], [-3.777, -2.18, 1.799], [-5.036, 0.0, 1.799], [-1.259, 6.541, 1.799], [-1.259, 0.727, 2.313], [-2.518, 2.907, 2.313], [-5.036, -1.454, 2.313], [-1.259, 5.088, 2.313], [-2.518, -1.454, 2.313], [-3.777, 0.727, 2.313], [-5.036, 2.907, 2.313], [-1.263, 0.732, 3.849], [-2.518, 2.907, 3.852], [-5.038, -1.455, 3.851], [-1.256, 5.089, 3.851], [-2.514, -1.453, 3.85], [-3.782, 0.726, 3.849], [-5.036, 2.908, 3.848], [-3.779, 3.634, 4.363], [-1.26, 3.635, 4.366], [-5.036, -2.91, 4.365], [-2.524, 1.453, 4.366], [-1.256, -0.723, 4.364], [-5.036, 1.458, 4.371], [-3.776, -0.727, 4.364], [-3.776, 3.634, 5.902], [-5.038, -2.899, 5.905], [-1.265, 3.636, 5.907], [-2.523, 1.454, 5.906], [-5.045, 1.451, 5.912], [-3.778, -0.727, 5.906], [-1.263, -0.728, 5.905], [-3.783, 2.18, 6.416], [-6.302, 2.188, 6.417], [-1.265, 2.181, 6.418], [-3.774, -2.181, 6.421], [-5.04, -0.003, 6.418], [-2.522, 4.361, 6.42], [-2.52, 0.0, 6.422], [-5.039, 0.003, 7.952], [-3.778, 2.175, 7.956], [-3.781, -2.182, 7.959], [-5.038, -4.356, 7.958], [-2.517, 4.362, 7.958], [-1.259, 2.179, 7.957], [-2.522, -0.004, 7.961], [-5.037, -1.446, 8.47], [-2.518, 2.904, 8.474], [-1.262, 5.093, 8.472], [-3.781, 0.722, 8.471], [-2.52, -1.459, 8.474], [-5.034, 2.907, 8.476], [-1.266, 0.724, 8.474], [-3.78, 0.719, 10.006], [-5.035, -1.455, 10.006], [-1.256, 5.09, 10.014], [-2.509, 2.9, 10.019], [-5.033, 2.912, 10.018], [-2.512, -1.459, 10.018], [-1.261, 0.724, 10.023], [-1.245, 3.636, 10.521], [-3.778, -0.734, 10.522], [-3.76, 3.625, 10.531], [-5.037, 1.456, 10.532], [-1.26, -0.732, 10.541], [-2.529, 1.438, 10.54], [-5.037, -2.892, 10.539], [-5.061, 1.458, 11.905], [-5.036, -2.872, 11.916], [-1.212, 3.633, 11.927], [-3.789, -0.734, 11.932], [-3.723, 3.608, 11.936], [-1.268, -0.75, 11.946], [-2.549, 1.415, 11.95], [-3.943, 2.165, 13.129], [-5.028, -1.522, 13.153], [-2.549, -0.072, 13.203], [-2.416, 4.273, 13.212], [-5.088, -3.866, 14.382], [-2.266, 2.133, 14.912], [-2.913, -2.24, 14.99], [-4.083, 0.116, 15.451], [-5.373, -2.064, 16.372], [-1.474, -0.372, 16.34], [-4.758, 2.45, 16.481], [-2.509, 3.669, 17.091], [-2.642, 1.051, 17.767], [-5.33, 0.553, 17.886], [-3.538, -1.552, 17.804], [-5.128, -3.632, 18.562], [-1.042, 3.116, 19.335], [-3.8, 2.606, 19.289], [-1.625, -1.331, 19.309], [-3.808, 0.01, 20.041], [-3.893, -2.571, 20.764], [-1.56, 1.278, 20.804], [-6.045, 1.315, 20.754], [-2.601, 3.662, 21.523], [-2.334, -0.507, 22.316], [-5.035, -1.03, 22.274], [-4.11, 1.573, 22.205], [-5.033, -3.673, 22.991]]}, "structure_relaxed_in_r2scan": {"lattice_angstrom": [[-1.259, 6.541, 0.0], [-5.035, -4.361, 0.0], [1.692, 3.188, 38.261]], "species": ["V", "V", "V", "Sb", "V", "V", "Sb", "V", "V", "V", "V", "O", "O", "O", "O", "O", "O", "O", "C", "C", "C", "C", "C", "C", "C", "C", "C", "C", "C", "C", "C", "C", "C", "C", "C", "C", "C", "C", "C", "C", "C", "C", "C", "C", "C", "C", "C", "C", "C", "C", "C", "C", "C", "C", "C", "C", "C", "C", "C", "C", "C", "C", "C", "C", "C", "C", "C", "C", "C", "C", "C", "C", "C", "C", "C", "C", "C", "C", "C", "C", "C", "C", "C", "C", "C", "C", "C", "C", "C", "C", "C", "C", "C", "C", "C", "C", "C", "C", "C", "C", "C", "C", "C", "C", "C", "C", "C", "C", "C", "C", "C", "C", "C", "C", "C", "C", "C", "C", "C", "C", "C", "C", "C", "C", "C", "C", "C", "C", "C", "C", "C", "C", "C", "C", "C", "C", "C", "C", "C", "C", "C", "C", "C", "C", "C", "C", "C", "C", "C", "C", "C", "C", "C", "C", "C", "C", "C", "C", "O", "O", "O", "O", "O", "O", "O", "V", "V", "V", "V", "Sb", "V", "V", "Sb", "V", "V", "V", "Sb", "V", "V", "V", "Sb", "V", "V", "V", "Sb", "V", "V", "V", "Sb", "V", "V", "V", "Sb"], "cartesian_positions_angstrom": [[-3.922, -1.086, -14.551], [-3.175, 1.492, -14.388], [-5.923, 1.194, -14.509], [-0.606, 1.448, -13.502], [-2.114, -0.736, -13.011], [-4.21, 3.144, -12.915], [-4.651, 0.342, -12.404], [-2.578, 4.256, -11.132], [-0.109, 0.028, -11.182], [-2.561, 1.368, -11.097], [-3.909, -2.065, -11.107], [-5.086, 2.922, -9.896], [-1.296, 5.087, -9.9], [-1.28, 0.723, -9.859], [-2.487, 2.87, -9.882], [-2.539, -1.493, -9.878], [-3.754, 0.749, -9.858], [-5.058, -1.422, -9.842], [-1.27, 5.091, -8.503], [-5.059, 2.913, -8.498], [-5.036, -1.449, -8.483], [-3.759, 0.732, -8.489], [-2.523, -1.473, -8.482], [-2.51, 2.898, -8.477], [-1.262, 0.725, -8.466], [-5.039, 1.454, -7.991], [-3.775, -0.731, -7.967], [-1.26, 3.638, -7.969], [-1.265, -0.733, -7.966], [-3.784, 3.625, -7.975], [-5.042, -2.906, -7.955], [-2.513, 1.454, -7.953], [-1.264, 3.641, -6.424], [-5.033, 1.458, -6.437], [-3.776, -0.729, -6.428], [-3.781, 3.627, -6.428], [-1.261, -0.728, -6.42], [-5.04, -2.907, -6.421], [-2.516, 1.45, -6.419], [-3.779, -2.183, -5.91], [-2.524, 4.36, -5.908], [-3.773, 2.179, -5.908], [-2.521, -0.005, -5.906], [-6.292, 2.179, -5.913], [-5.034, 0.003, -5.918], [-1.261, 2.184, -5.908], [-2.522, 4.365, -4.368], [-3.777, -2.184, -4.368], [-1.26, 2.186, -4.369], [-3.774, 2.178, -4.367], [-6.293, 2.18, -4.371], [-2.512, -0.0, -4.368], [-5.034, 0.002, -4.373], [-5.035, -1.453, -3.854], [-1.258, 5.088, -3.856], [-3.773, 0.724, -3.854], [-5.032, 2.903, -3.854], [-1.255, 0.73, -3.855], [-2.518, 2.912, -3.854], [-2.522, -1.453, -3.852], [-5.036, -1.454, -2.313], [-1.259, 5.088, -2.313], [-3.777, 0.727, -2.313], [-5.036, 2.907, -2.313], [-1.259, 0.727, -2.313], [-2.518, 2.907, -2.313], [-2.518, -1.454, -2.313], [-3.777, -0.727, -1.799], [-5.036, 1.454, -1.799], [-2.518, 1.454, -1.799], [-3.777, 3.634, -1.799], [-5.036, -2.907, -1.799], [-1.259, 3.634, -1.799], [-1.259, -0.727, -1.799], [-3.777, -0.727, -0.257], [-5.036, 1.454, -0.257], [-2.518, 1.454, -0.257], [-3.777, 3.634, -0.257], [-5.036, -2.907, -0.257], [-1.259, 3.634, -0.257], [-1.259, -0.727, -0.257], [-2.518, 0.0, 0.257], [-3.777, 2.18, 0.257], [-1.259, 2.18, 0.257], [-2.518, 4.361, 0.257], [-3.777, -2.18, 0.257], [-5.036, 0.0, 0.257], [-1.259, 6.541, 0.257], [-2.518, 0.0, 1.799], [-3.777, 2.18, 1.799], [-1.259, 2.18, 1.799], [-2.518, 4.361, 1.799], [-3.777, -2.18, 1.799], [-5.036, 0.0, 1.799], [-1.259, 6.541, 1.799], [-1.259, 0.727, 2.313], [-2.518, 2.907, 2.313], [-5.036, -1.454, 2.313], [-1.259, 5.088, 2.313], [-2.518, -1.454, 2.313], [-3.777, 0.727, 2.313], [-5.036, 2.907, 2.313], [-1.255, 0.724, 3.854], [-2.516, 2.906, 3.852], [-5.036, -1.456, 3.856], [-1.258, 5.086, 3.854], [-2.518, -1.455, 3.856], [-3.776, 0.729, 3.855], [-5.034, 2.905, 3.855], [-3.774, 3.631, 4.366], [-1.259, 3.633, 4.368], [-5.034, -2.91, 4.369], [-2.513, 1.452, 4.363], [-1.256, -0.729, 4.367], [-5.036, 1.452, 4.368], [-3.777, -0.726, 4.366], [-3.772, 3.634, 5.907], [-5.032, -2.91, 5.911], [-1.256, 3.634, 5.908], [-2.516, 1.446, 5.904], [-5.028, 1.452, 5.908], [-3.773, -0.727, 5.907], [-1.254, -0.729, 5.908], [-3.769, 2.18, 6.42], [-6.288, 2.176, 6.423], [-1.259, 2.177, 6.416], [-3.771, -2.181, 6.419], [-5.032, 0.0, 6.419], [-2.514, 4.359, 6.424], [-2.513, -0.006, 6.425], [-5.03, -0.0, 7.958], [-3.768, 2.178, 7.961], [-3.772, -2.186, 7.959], [-5.035, -4.363, 7.967], [-2.517, 4.357, 7.964], [-1.252, 2.178, 7.958], [-2.513, -0.002, 7.967], [-5.029, -1.453, 8.469], [-2.506, 2.9, 8.478], [-1.258, 5.084, 8.473], [-3.773, 0.726, 8.473], [-2.516, -1.459, 8.475], [-5.029, 2.903, 8.476], [-1.256, 0.727, 8.485], [-3.777, 0.725, 10.008], [-5.03, -1.449, 10.003], [-1.262, 5.087, 10.015], [-2.507, 2.897, 10.026], [-5.028, 2.905, 10.018], [-2.513, -1.462, 10.019], [-1.257, 0.723, 10.037], [-1.24, 3.638, 10.526], [-3.774, -0.728, 10.517], [-3.758, 3.62, 10.531], [-5.04, 1.453, 10.534], [-1.263, -0.734, 10.55], [-2.526, 1.436, 10.55], [-5.03, -2.889, 10.54], [-5.074, 1.448, 11.894], [-5.036, -2.874, 11.908], [-1.207, 3.642, 11.928], [-3.785, -0.743, 11.912], [-3.745, 3.601, 11.929], [-1.276, -0.761, 11.946], [-2.553, 1.42, 11.95], [-3.939, 2.136, 13.151], [-4.979, -1.525, 13.147], [-2.593, -0.089, 13.237], [-2.439, 4.271, 13.184], [-5.144, -3.855, 14.446], [-2.3, 2.26, 14.949], [-2.933, -2.233, 15.081], [-4.108, 0.166, 15.519], [-5.4, -2.038, 16.461], [-1.536, -0.278, 16.466], [-4.815, 2.537, 16.6], [-2.525, 3.748, 17.179], [-2.662, 1.137, 17.875], [-5.342, 0.611, 17.97], [-3.575, -1.482, 17.873], [-5.159, -3.572, 18.688], [-1.086, 3.185, 19.419], [-3.824, 2.664, 19.356], [-1.657, -1.264, 19.423], [-3.844, 0.073, 20.15], [-3.934, -2.501, 20.91], [-1.573, 1.326, 20.913], [-6.087, 1.373, 20.868], [-2.629, 3.705, 21.599], [-2.371, -0.469, 22.411], [-5.069, -0.978, 22.372], [-4.15, 1.641, 22.348], [-5.075, -3.636, 23.138]]}}], "notes_on_the_results": {"notes": ["the search could add or remove atoms at the chemical potentials given, as if from a reservoir, and the interface energy includes what that gained; had the two crystals been their only source, with pure elements left over, the same cells would give −4.32 J/m², or less if those elements reacted in turn"]}, "run_times": ["structure search with the learned potential PET-MAD, 2 runs (193 atoms): 914 to 1,246 s each on 16 vCPUs (AMD EPYC, Intel Xeon).", "r²SCAN relaxation in our DFT code, 2 runs (193 atoms): 142 to 318 s each on 16 vCPUs (AMD EPYC).", "r²SCAN single point in our DFT code, 2 runs (193 atoms): 1,398 to 1,571 s each on 16 vCPUs (AMD EPYC)."]}